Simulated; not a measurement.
{"formula": "Ba3Er2Cu2PtO10", "space_group": "C2/m", "property": "orbital make-up of the electronic states", "method": {"name": "r²SCAN+U (U = 3 eV on Cu), with Löwdin's projections of the states", "program": "our DFT code", "known_error": "In our tests on eleven compounds of Cr to Ni, VASP's U, which acts on other orbitals than our DFT code's, gave the d states 1 to 9 points more of the valence edge, in one made the lowest empty state another band's, and moved the d states' centre up by up to 0.4 eV and the anion's p down by up to 0.6 in the five where those were compared, while another choice of orbitals often changes a share by 10 to 60% of itself."}, "notes": ["Our DFT code projects the states on free atoms' orbitals, made orthogonal by Löwdin's method, and our own script averages over energy, so counts and shares are approximate.", "A shell's centre is the mean energy of the middle 80% of its filled states, over all its element's atoms, and its marks are the means around their 10% and 90% points. Its count includes its share of the bonds, so a formally empty shell has one too.", "What a shell has below the lowest energy that is counted, as in the 2s bands of N, O and F, is left out, so its count can be short.", "Energies are from the valence-band top, and states are counted down to −12 eV, or −17 for Ba 5p. A shell may have gaps between its marks, so its centre is a mean and needn't be a level. Weight in a distant band can pull a mark far out, and the centre too.", "The U lowers the filled states of the shell that it acts on and raises the empty ones, so these figures depend on its size.", "The shares of the highest filled and the lowest empty state are means over any states that are degenerate with them. Those within 0.3 eV can differ, since a flatter band nearby can outweigh that state.", "The rest of the states lies in shells that aren't named, such as most elements' outer s, or in no orbital, as between the atoms. Most metals' empty p shells aren't projected on, so their neighbours' counts and shares take in part of that weight.", "The empty d shell of Ba is projected on for the shares, and not for the counts.", "The d shells of Ba and Er are wide enough to take in part of the neighbours' states, so their weight in the filled states can be too high.", "These states are calculated without spin–orbit coupling, which would split Ba 5p and Pt 5d.", "The remaining notes are on the crystal's structure and ground state.", "Er is calculated as trivalent, with its 4f electrons held in the core, so their moment and levels are left out. Its PAW file is pslibrary's, regenerated with an added f projector that was set by agreement with VASP.", "The ground state's band edges weren't searched for again with spin–orbit coupling, so its gap with that may be too wide. VASP's runs for spin–orbit coupling didn't start from the ground state's filling of the orbitals, and with a U they may have ended in others.", "In our tests on ten oxides and oxychlorides of divalent Cu, the gap in r²SCAN with a U missed measured ones by 0.4 eV on average, and was from 1.0 too narrow to 0.4 too wide.", "With spin–orbit coupling a gap in r²SCAN+U is usually too narrow, so it needn't be nearer the real one than the gap without.", "The ground state's values with spin–orbit coupling are our DFT code's without it, plus the changes that VASP finds in r²SCAN+U, since our DFT code can't add it with our PAW files that hold 4f electrons in the core.", "r²SCAN+U can choose the wrong magnetic order, or give one to a crystal that really has none.", "Where Cu is beyond divalent, the gap and the moments can be false: r²SCAN with a U gave both to LaCuO₃, whose films are paramagnetic metals (Wang et al., arXiv:2504.07369, 2025)."], "caution": "The crystal's structure or ground state is in some doubt; see the notes after the results.", "values": {"filled_shells": {"Ba 5p": {"electrons_per_atom": 5.9, "centre_eV": -11.22, "lower_mark_eV": -11.7, "upper_mark_eV": -9.5}, "Er 5d": {"electrons_per_atom": 1.3, "centre_eV": -2.87, "lower_mark_eV": -5.6, "upper_mark_eV": -1.2}, "Cu 3d": {"electrons_per_atom": 9.3, "centre_eV": -3.84, "lower_mark_eV": -5.5, "upper_mark_eV": -1.7}, "Pt 5d": {"electrons_per_atom": 7.7, "centre_eV": -3.69, "lower_mark_eV": -6.0, "upper_mark_eV": -0.2}, "O 2p": {"electrons_per_atom": 5.1, "centre_eV": -2.49, "lower_mark_eV": -5.2, "upper_mark_eV": -0.7}}, "shares_within_0.3_eV_of_the_valence_band_top_percent": {"O 2p": 57, "Pt 5d": 31, "Cu 3d": 4, "Ba 5d": 2, "Er 5d": 1, "the rest": 3}, "shares_within_0.3_eV_of_the_conduction_band_bottom_percent": {"Cu 3d": 57, "O 2p": 33, "Er 5d": 2, "Ba 5d": 2, "Pt 5d": 1, "the rest": 5}, "shares_of_the_highest_filled_state_percent": {"O 2p": 64, "Pt 5d": 23, "Cu 3d": 7, "Ba 5d": 2, "Er 5d": 1, "the rest": 3}, "shares_of_the_lowest_empty_state_percent": {"Cu 3d": 58, "O 2p": 32, "Er 5d": 2, "Ba 5d": 2, "the rest": 6}}, "structure": {"cell": {"a": 12.441, "b": 5.803, "c": 7.352, "beta": 105.78}, "sites": [["Ba", "2a", 0, 0, 0], ["Ba", "4i", 0.1525, 0, 0.5391], ["Er", "4i", 0.3104, 0, 0.1255], ["Cu", "4i", 0.4094, 0, 0.7979], ["Pt", "2d", 0, 0.5, 0.5], ["O", "4i", 0.3329, 0, 0.4505], ["O", "8j", 0.0189, 0.2806, 0.7208], ["O", "8j", 0.1841, 0.271, 0.1261]], "relaxed_in": "r²SCAN+U (U = 3 eV on Cu)", "starting_structure": "a calculated one from the Materials Project"}, "ground_state": {"method": "r²SCAN+U", "program": "our DFT code", "energy_above_hull_meV_per_atom": 0, "magnetic_order_without_4f_moments": "antiferromagnetic"}, "notes_on_the_results": {"notes": ["The highest energy at which Ba 5p holds most of the states is −10.58 eV, and the next band begins 4.25 eV above that.", "The remaining notes are on the crystal's structure and ground state.", "The electrons with a U may settle in several states, and this is the lowest that a search found in this cell."]}, "run_times": {"this_property": ["Our DFT code, r²SCAN+U single point with density of states, 2 runs (18 atoms, 100 k-points, 968-point k-mesh for the density of states, spin-polarised): 3.2 to 3.8 min each on 16 vCPUs (AMD EPYC).", "Of these, the runs added for the analysis of the shells (methods run: r²SCAN+U) used 61 vCPU-minutes.", "Of these, the runs added for the analysis of the band edges (methods run: r²SCAN+U) used 51 vCPU-minutes.", "A calculation may also rest on runs that weren't added for it."]}}